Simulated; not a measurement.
{"formula": "HgIn2F2", "space_group": "I4/mmm", "property": "Bader charges", "method": {"name": "r²SCAN, with Bader's analysis of the density", "program": "our DFT code", "known_error": "In our tests on over 100 crystals, our DFT code's and VASP's mean charges of an element differed by 0.01 e in the median, and by about 0.3 e at most, in perchlorates, where our DFT code's match a calculation with all the electrons."}, "notes": ["A Bader charge is not an oxidation state: in a salt it's usually smaller, and in an alloy it also counts how the atoms share the space.", "Our own script averages the atoms' charges, and gives any maximum of the density on a bond between two like atoms of a non-metal or metalloid to those atoms.", "Electrons between the atoms, as in an electride, count as an atom's unless the density has a maximum there.", "The values leave out spin–orbit coupling."], "values": {"mean_charges_e": {"Hg": -0.2, "In": 0.93, "F": -0.83}, "mean_basin_volumes_Å3": {"Hg": 32.9, "In": 23.1, "F": 13.7}}, "structure": {"cell": {"a": 3.917, "c": 13.877}, "sites": [["Hg", "2a", 0, 0, 0], ["In", "4e", 0, 0, 0.3537], ["F", "4d", 0, 0.5, 0.25]], "relaxed_in": "r²SCAN", "starting_structure": "a calculated one from the Alexandria database"}, "ground_state": {"method": "r²SCAN", "program": "our DFT code", "energy_above_hull_meV_per_atom": 36, "magnetic_order": "none"}, "run_times": {"this_property": ["Our DFT code, r²SCAN single point with Bader charges (5 atoms, 972 k-points): 15 s on 4 vCPUs (Intel Xeon)."]}}